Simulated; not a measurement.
{"formula": "BaCeO3", "space_group": "Imma", "property": "orbital make-up of the electronic states", "method": {"name": "r²SCAN, with Löwdin's projections of the states", "program": "our DFT code", "known_error": "In our tests on 61 crystals, our DFT code and VASP agreed within 0.05 eV on a centre and 1 point on a share nine times in ten, but another choice of orbitals often changes a share by 10 to 60% of itself, and typically moves a centre by 0.1 eV, or by 0.3 for an early metal's d and 0.7 for a metal's p."}, "notes": ["Our DFT code projects the states on free atoms' orbitals, made orthogonal by Löwdin's method, and our own script averages over energy, so counts and shares are approximate.", "A shell's centre is the mean energy of the middle 80% of its filled states, over all its element's atoms, and its marks are the means around their 10% and 90% points. Its count includes its share of the bonds, so a formally empty shell has one too.", "What a shell has below the lowest energy that is counted, as in the 2s bands of N, O and F, is left out, so its count can be short.", "Energies are from the valence-band top, and states are counted down to −12 eV, or −17 for Ba 5p. A shell may have gaps between its marks, so its centre is a mean and needn't be a level. Weight in a distant band can pull a mark far out, and the centre too.", "The shares of the highest filled and the lowest empty state are means over any states that are degenerate with them. Those within 0.3 eV can differ, since a flatter band nearby can outweigh that state.", "The rest of the states lies in shells that aren't named, such as most elements' outer s, or in no orbital, as between the atoms. Most metals' empty p shells aren't projected on, so their neighbours' counts and shares take in part of that weight.", "The empty d shell of Ba is projected on for the shares, and not for the counts.", "The d shells of Ba and Ce are wide enough to take in part of the neighbours' states, so their weight in the filled states can be too high.", "These states are calculated without spin–orbit coupling, which would split Ba 5p and Ce 4f.", "The remaining notes are on the crystal's structure and ground state.", "The gap in r²SCAN is typically 20 to 30% too narrow, by our tests."], "values": {"filled_shells": {"Ba 5p": {"electrons_per_atom": 5.9, "centre_eV": -10.81, "lower_mark_eV": -11.0, "upper_mark_eV": -10.3}, "Ce 5d": {"electrons_per_atom": 1.5, "centre_eV": -2.23, "lower_mark_eV": -4.1, "upper_mark_eV": -1.4}, "Ce 4f": {"electrons_per_atom": 0.9, "centre_eV": -0.95, "lower_mark_eV": -1.9, "upper_mark_eV": -0.2}, "O 2p": {"electrons_per_atom": 4.9, "centre_eV": -1.39, "lower_mark_eV": -2.6, "upper_mark_eV": -0.4}}, "shares_within_0.3_eV_of_the_valence_band_top_percent": {"O 2p": 74, "Ce 4f": 15, "Ba 5d": 1, "Ce 5d": 1, "the rest": 8}, "shares_within_0.3_eV_of_the_conduction_band_bottom_percent": {"Ce 4f": 98, "O 2p": 1, "Ba 5d": 1}, "shares_of_the_highest_filled_state_percent": {"O 2p": 78, "Ce 4f": 9, "Ba 5d": 2, "the rest": 11}, "shares_of_the_lowest_empty_state_percent": {"Ce 4f": 100}}, "structure": {"cell": {"a": 6.221, "b": 8.777, "c": 6.284}, "sites": [["Ba", "4e", 0, 0.25, 0.4902], ["Ce", "4a", 0, 0, 0], ["O", "4e", 0, 0.25, 0.9162], ["O", "8g", 0.25, 0.0472, 0.25]], "relaxed_in": "r²SCAN", "starting_structure": "a calculated one from the Materials Project"}, "ground_state": {"method": "r²SCAN", "program": "our DFT code", "energy_above_hull_meV_per_atom": 0, "magnetic_order": "none"}, "notes_on_the_results": {"notes": ["The highest energy at which Ba 5p holds most of the states is −10.58 eV, and the next band begins 7.40 eV above that."]}, "run_times": {"this_property": ["Our DFT code, r²SCAN single point with density of states, 2 runs (10 atoms, 5×5×5 k-mesh, 11×11×11 k-mesh for the density of states): 14 to 17 s each on 16 vCPUs (AMD EPYC).", "Of these, the runs added for the analysis of the shells (methods run: r²SCAN) used 4.5 vCPU-minutes.", "Of these, the runs added for the analysis of the band edges (methods run: r²SCAN) used 3.7 vCPU-minutes.", "A calculation may also rest on runs that weren't added for it."]}}